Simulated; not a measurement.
{"fragment": "Al(Me-amd)Cl2", "formula": "AlC4H9N2Cl2", "abbreviations": {"Me-amd": "N,N'-dimethylacetamidinate, C4H9N2"}, "face": "NiAl(100)", "about": "Part of a network of reactions for the thermal atomic layer deposition of NiAl on itself. The slab was cut from the crystal at rev-vdW-DF2's lattice (a = 2.881 Å), and is 8.6 Å thick, with its lowest 57% of atoms held and Al outermost. In rev-vdW-DF2 its surface energy is 26% above that of the lowest face that was tried, (110), at chemical potentials midway between those of the film's equilibria with its two neighbouring solids. In rev-vdW-DF2's tests of this slab with Cl, CO and an adatom, a finer k-mesh than the energies' moved an energy of adsorption by up to 0.02 eV (1.4%), a wider cell (where the site was the same) by 0.007 eV (0.4%), and more held layers by 0.03 eV (1.9%), where the percentages are of those energies' mean size.", "method": "Plane-wave PAW DFT. rev-vdW-DF2 made the structures and vibrations, from starts that learned potentials proposed, and r²SCAN+rVV10, optB88-vdW and RPBE are single points on those structures. optB88-vdW is close kin to rev-vdW-DF2, so their agreement shows little, and RPBE has no dispersion, so it binds large fragments too weakly. A star marks what is adsorbed. Each fragment is alone in its cell on a clean face, where a film that grows is crowded and rough. Energies are electronic, with no zero-point energy unless they say so. The slab is Al48Ni36, with its lowest 48 atoms held, in a cell of 1.00 nm² by 27.5 Å, with a dipole correction. Its k-mesh is 2×2 shifted for structures and 3×3 shifted for energies, which are extrapolated from a Gaussian smearing of 0.2 eV. Each energy had a search for lower electronic states. rev-vdW-DF2's also tested for a magnet, and the other methods have spin only where it found one. Free molecules and solids were relaxed in rev-vdW-DF2 too, in cells and meshes of their own, and each method has one cutoff for them and the slab. Atoms count as bonded within 1.22 times the sum of their covalent radii plus 0.1 Å, and hollows of different stacking aren't told apart. Wavenumbers are with the slab held still, so by the reduced mass the stretch of a bond to one of its atoms is too low, by up to about half where that atom is much the lighter.", "search": "The learned potential PET-MAD relaxed 112 starts, which were made by docking it at random sites. It then tried 96 changes to the lowest. Another learned potential relaxed 144 more starts. DFT relaxed 5 of the proposed structures. Its state came from none of those searches' starts, but from a second search or a saddle's descent.", "known_errors": ["Against 9 binding energies of H, O and small molecules on Ru, Rh and Ir, derived from measurements, the mean absolute error was 0.33 eV (29% of the mean size) in rev-vdW-DF2, 0.49 (43%) in r²SCAN+rVV10, 0.33 (29%) in optB88-vdW and 0.29 (25%) in RPBE. In rev-vdW-DF2, all of them were too strong. RPBE's error is mostly that of NH₃ and two alkanes, which it binds too weakly or not at all. In rev-vdW-DF2, 7 differences between them of over 0.2 eV (0.61 on average) were 25% off, and 100% had the right sign. So rev-vdW-DF2 missed our pass mark (0.2 eV and 25%, with differences under 50% off and 85% right in sign). Trends between faces are barely tested. No measured case had a halogen, a precursor or a large ligand, or was on Mo or a compound.", "In all 26 whole reactions that were checked against tabulated enthalpies (of metal halides, carbonyls and RuO₄), all four methods put the way from the gaseous precursor to the film too far uphill, by a mean 1.6 to 1.9 eV a molecule (47% to 57% of the mean size). Their spread doesn't show this error, and how it's shared among the steps is unknown.", "A random 75 early fragments were searched again, about three times as hard and from another seed. In rev-vdW-DF2 that found a state over 0.1 eV lower (3% of a mean formation energy) in 6 of them, by at most 0.8 eV. The larger ones among them had had about 50 to 65 starts on PET-MAD, where later ones have 112."], "first_starts_that_became_something_else_on_PET-MAD": {"Al(Me-amd)Cl* + Cl*": 42, "Al(Me-amd)* + 2 Cl*": 1}, "adsorption_energy_eV": {"reaction": "Al(Me-amd)Cl2(g) → Al(Me-amd)Cl2*", "rev-vdW-DF2": -3.5, "r²SCAN+rVV10": -3.74, "optB88-vdW": -3.62, "RPBE": -1.51, "range": "2.23 eV, 72% of their mean size (0.24 eV without RPBE)", "signs": "agree"}, "formation_energy_eV": {"reaction": "Al(solid) + 4 CH4(g) + 2 NH3(g) + 2 HCl(g) → Al(Me-amd)Cl2* + 7.5 H2(g)", "rev-vdW-DF2": -2.55, "r²SCAN+rVV10": -2.34, "optB88-vdW": -3.03, "RPBE": 0.5, "range": "3.53 eV, 168% of their mean size (0.69 eV without RPBE)", "signs": "differ, but only by RPBE's"}, "desorption": {"about": "Whole, by detailed balance with an ideal gas, assuming that every collision sticks with no barrier, on 15 sites a nm². It may react sooner. The adsorbate's atoms vibrate harmonically on a rigid slab, with imaginary modes and those under 50 cm⁻¹ raised to that, which understates the entropy of what is loosely bound.", "°C": [200, 300, 400], "rev-vdW-DF2_zero_point_change_on_adsorbing_eV": 0.01, "free_energy_of_adsorption_at_10_Pa_eV": {"rev-vdW-DF2": [-1.79, -1.43, -1.07], "r²SCAN+rVV10": [-2.02, -1.67, -1.31], "optB88-vdW": [-1.91, -1.55, -1.2], "RPBE": [0.2, 0.56, 0.92]}, "log10_rate_constant_per_s": {"rev-vdW-DF2": [-15.3, -8.8, -4.3], "r²SCAN+rVV10": [-17.8, -10.9, -6.1], "optB88-vdW": [-16.6, -9.9, -5.3], "RPBE": [6.0, 8.7, 10.6], "range": [23.8, 19.6, 16.7], "range_without_RPBE": [2.5, 2.1, 1.8]}}, "in_rev-vdW-DF2": {"bonded": "Al to 2 Al; N to 1 Al; C to 1 Al; N to 2 Al; Cl to 1 Al", "bonds_to_the_slab_Å": {"Al1–Al(s)": [2.54, 2.99], "N6–Al(s)": [2.0], "C7–Al(s)": [2.13], "N12–Al(s)": [2.0, 2.06], "Cl18–Al(s)": [2.34]}, "own_bonds_Å": {"Al1–N6": 2.01, "C2–N6": 1.49, "N6–C7": 1.52, "C7–C8": 1.52, "C7–N12": 1.55, "N12–C13": 1.49, "Al1–Cl17": 2.15, "Al1–Cl18": 2.37}, "bader_charge_e": -2.86, "bader_charges_e": {"Al1": 1.26, "C2": 0.27, "N6": -1.49, "C7": -0.06, "C8": 0.01, "N12": -1.46, "C13": 0.28, "Cl17": -0.82, "Cl18": -0.89}, "work_function_eV": {"clean": 4.22, "with_it": 4.34}, "largest_move_of_a_slab_atom_Å": 0.24, "wavenumbers_cm-1": "53 71 91 120 137 154 165 187 207 219 227 248 253 282 294 301 322 328 348 378 434 492 522 567 670 713 734 958 970 1030 1047 1062 1097 1099 1122 1151 1359 1388 1397 1421 1424 1430 1442 1447 1459 2910 2917 2927 2975 2978 2980 3007 3010 3036", "poses_and_their_eV_above_it_on_the_structures_mesh": [["Al to 2 Al; N to 1 Al; C to 1 Al; N to 2 Al; Cl to 1 Al", 0.0], ["Al to 3 Al; N to 2 Al; C to 1 Al; N to 1 Al; Cl to 1 Al", 0.46], ["N to 1 Al (×2); C to 1 Al; Cl to 1 Al", 0.72], ["Al to 2 Al; N to 1 Al (×2); Cl to 1 Al", 0.72], ["Al to 3 Al; N to 1 Al (×2); Cl to 1 Al", 0.81]], "structure_Å": "Al1 0.00 0.00 2.27; C2 -2.72 0.56 2.80; H3 -3.73 0.84 2.44; H4 -2.70 -0.54 2.84; H5 -2.58 0.94 3.82; N6 -1.66 1.05 1.87; C7 -1.59 2.57 1.75; C8 -1.02 3.22 3.01; H9 -1.59 2.98 3.93; H10 0.02 2.90 3.17; H11 -1.01 4.32 2.90; N12 -2.99 3.16 1.45; C13 -3.76 3.64 2.63; H14 -3.93 2.85 3.37; H15 -3.26 4.49 3.12; H16 -4.74 3.99 2.27; Cl17 -0.08 -0.66 4.31; Cl18 1.92 1.39 2.35; Al(s) -1.84 0.49 -0.03; Al(s) 0.50 -1.16 0.07; Al(s) -0.40 2.90 0.01; Al(s) -4.13 2.20 0.02; Al(s) -2.72 4.47 -0.04; Al(s) 2.11 1.30 0.02"}, "run_times": ["a search for a fragment's poses with the learned potential PET-MAD (102 atoms): 1,337 s on 16 vCPUs (AMD EPYC).", "relaxations with a learned potential, and not DFT (102 atoms): 21 s on one shared H100.", "rev-vdW-DF2 relaxation of a slab, 6 runs (84 to 102 atoms): 53 to 219 s each on 16 vCPUs (AMD EPYC, Intel Xeon).", "rev-vdW-DF2 single point on a slab, with a search for lower electronic states, 3 runs (84 to 102 atoms): 37 to 289 s each on 16 vCPUs (AMD EPYC, Intel Xeon).", "r²SCAN+rVV10 single point on a slab, with a search for lower electronic states, 2 runs (84 to 102 atoms): 130 to 375 s each on 16 vCPUs (AMD EPYC, Intel Xeon).", "optB88-vdW single point on a slab, with a search for lower electronic states, 2 runs (84 to 102 atoms): 60 to 73 s each on 16 vCPUs (AMD EPYC, Intel Xeon).", "RPBE single point on a slab, with a search for lower electronic states, 2 runs (84 to 102 atoms): 44 to 56 s each on 16 vCPUs (Intel Xeon).", "rev-vdW-DF2 force constants of an adsorbate by finite differences in the DFT code, 3 runs (102 atoms): 456 to 977 s each on 16 vCPUs (AMD EPYC, Intel Xeon)."]}